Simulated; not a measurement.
{"subject": "A step of wet etching: the Si–O bond of Si(OH)₂F–OSiH₃, attacked in water by HF, with 6 further water molecules", "context": "The cluster is a free molecule that stands for one site of SiO₂, with no lattice to hold it. The etchant is met in dilute HF. Clusters and etchants are crossed systematically, so this needn't be a workable etch, and one step's rate isn't a film's etch rate.", "cluster_smiles": "O[Si:1](O)(F)[O:2][SiH3]", "etchant_smiles": "[FH:3]", "numbered_atoms": "1 is the centre, 2 leaves it, and 3 or an atom like it attacks. Protons on N, O, S and halogens are free to move, so the names are of the starting forms.", "total_charge": 0, "method": {"search": "A learned potential (OrbMol-v2), with a correction for the solvent that we fitted to DFT, searched at random for the complexes, intermediates and saddles, with protons passing directly or by way of the other molecules. It kept only paths on which the named etchant breaks the named bond, though a water may bind the centre too, and which leave the cluster's other bonds whole. So an attack by another of the molecules, on another bond or on a capping group may be faster. Most of that search ran on a quicker network that we taught to copy the potential, which then refined the lowest. All structures are closed shells, so no path by way of radicals, or of the solid's own electrons and holes, was searched.", "structures_and_vibrations": "B3LYP-D4 in PySCF, in a C-PCM continuum of water with SMD's radii (but at least 2 Å for metals), then converged the lowest candidates, followed each saddle downhill to both its ends by relaxations in short steps, and gave the vibrations, by differences of its forces. Its basis is def2-SVP on H to F, and def2-TZVP on heavier atoms without the main groups' f functions, with diffuse functions on N, chalcogens and halogens. Every structure, vibration and energy here is from DFT or beyond. ", "energies": "Final energies are single points by PySCF, in the def2-TZVPD basis with density fitting, in SMD's continuum of water at 25 °C, with SMD18's radii for Br and I and at least 2 Å for each metal. Elements past Kr have def2's scalar-relativistic core potentials, and there is no other relativity, no spin–orbit coupling and no counterpoise correction. The second continuum is C-PCM, with 1.2 times the van der Waals radii (1.32 Å for H, and at least 2.4 Å for metals) and no surface tensions. The values in a vacuum are on the same structures. There most ions with two or more negative charges don't bind their last electrons, which only the basis holds in. CCSD(T) is a composite estimate of its basis limit in a vacuum, with ωB97M-V's solvation energy added: Hartree–Fock in quadruple zeta, MP2's correlation extrapolated from triple and quadruple zeta (both by PySCF), and Psi4's DLPNO-CCSD(T) less its local MP2 in triple zeta, with its normal cut-offs, but for a tight one on pairs and looser ones on triples. The bases are jun-cc-pV(n+d)Z for H, B to F and Al to Cl, cc-pwCVnZ for the d block, and aug-cc-pwCVnZ less its highest diffuse shell for the heavier p block, with core potentials from Cu on. The d block's outer cores and the heavier p block's d shells are correlated, and other cores are frozen. On 14 small reactions of ours, the local approximation was 0.014 eV (0.6% of their mean size) from canonical CCSD(T) on average, and at most 0.04 eV (3%), and bound every complex a little too weakly.", "charges_and_bond_orders": "Charges, Wiberg's bond orders (both in intrinsic atomic orbitals) and frontier levels are ωB97M-V's in SMD. Atoms are numbered by their lines in that point's own structure, and angles are in degrees.", "free_energies": "A free energy adds to each method's energy the zero-point and thermal terms of a rigid rotor and harmonic oscillator, with Grimme's free-rotor entropy for soft modes, at 1 mol/L. Each state is the lowest arrangement that was found for it, with no symmetry number or entropy of conformers, so values are for one bond. Changes of conformer and of hydrogen bonds, the moves of protons away from an intermediate's centre or within the reactants' and products' complexes, and a metal's uptake of water are all taken to be fast.", "barriers_and_rates": "The barrier is the largest rise in free energy along the path, from the separate reactants, their complex, or any intermediate that is reached before that rise's top. B3LYP-D4, with estimated thermal terms, judges which minima off the path are so reached. But where such a minimum seemed deep enough to raise the barrier, and its way in lay within about 30 kJ/mol of that top, ωB97M-V at 25 °C settles it for all methods. Every method's barrier is along the path that is lowest by ωB97M-V, which needn't be its own lowest. Rates are Eyring's, with no tunnelling or recrossing. The continuum is that of pure water at 25 °C at every temperature, which is a rough stand-in for a hot or concentrated bath, and its own entropy is counted in the energy. Bringing molecules together costs a gas's entropy here, so a barrier from the separate reactants probably grows too fast with temperature, by roughly 15 kJ/mol in 100 K, and these rates give no reliable activation energy."}, "known_errors": "These calculations missed their check against measurements, in every method. On 31 measured rates of molecules in water, ωB97M-V's barriers are 13 kJ/mol (17%) off on average, which is over a hundredfold in rate. It orders 49 of 53 clearly different pairs of molecules' rates rightly, but its differences are about as far off as the measured ones are large. Against 19 etch rates of Si, Ge and their compounds, each taken as one site's barrier, it's 27 kJ/mol (30%) off, and orders only 16 of 21 clear pairs rightly, so it doesn't predict selectivities. Its 22 activation energies are 30 kJ/mol (51%) too low on average. No molecule tested an oxidation, fluoride's attack on Si, or any bond of Si or Ge but Si–O, and nothing tested HfO₂, ZrO₂, a low-k film or any III–V compound but AlN. For Si–O bonds, ωB97M-V's barriers are 13 kJ/mol (19%) too high on average for four methylsiloxanes with H₃O⁺ and OH⁻, but 30 (30%) too low against six etch rates of silica. In our own tests, three new searches in place of the one, with an earlier and less thorough way of following them up, moved 102 barriers by 4 kJ/mol (6%) on average, 13 of them by over 10, and by at most 26. Converging and vibrating the structures again in a triple-zeta basis on every atom moved 21 smaller cases' barriers by 1.2 kJ/mol (1.4%) on average, and by at most 4. The forces leave out the grid's response. Adding it, on a finer grid, moved 34 structures' free energies by 0.3 kJ/mol on average (0.4% of a typical barrier), and by at most 3.", "separate_reactants": {"about": "The zero of every level is the cluster alone at 1 mol/L, and the etchant together with its waters at 1 mol/L, each in the continuum.", "cluster": {"centre": "Si2", "centre's_charge": 2.03, "centre's_neighbours": [{"atoms": "Si2–O5", "group": "O(Si), which leaves", "length_ang": 1.601, "bond_order": 0.75, "charge": -1.02, "hydrogen_bonds_accepted": 0}, {"atoms": "Si2–O1", "group": "OH", "length_ang": 1.622, "bond_order": 0.77, "charge": -0.91, "hydrogen_bonds_accepted": 0, "angle_from_the_leaving_atom": 113}, {"atoms": "Si2–O3", "group": "OH", "length_ang": 1.62, "bond_order": 0.77, "charge": -0.91, "hydrogen_bonds_accepted": 0, "angle_from_the_leaving_atom": 109}, {"atoms": "Si2–F4", "group": "F", "length_ang": 1.611, "bond_order": 0.62, "charge": -0.59, "hydrogen_bonds_accepted": 0, "angle_from_the_leaving_atom": 107}], "highest_filled_eV": -11.373, "lowest_empty_eV": 0.613, "imaginary_modes_counted_as_real_per_cm": ["38i"]}, "etchant_with_its_waters": {"molecules": "HF + 6 H₂O", "highest_filled_eV": -11.589}}, "mechanism": "associative: the centre takes a new group, and the bond breaks afterwards", "lowest_path_found": [{"point": "the reactants' complex", "molecules": "Si₂H₅O₃F + F⁻ + H₃O⁺ + 5 H₂O", "free_energy_at_25_C_kJ_per_mol": {"ωB97M-V": 17.4, "PBE0-D3(BJ)": 9.8, "r²SCAN-D4": 5.3, "LC-ωPBE-D3(BJ)": 17.3, "ωB97M-V in C-PCM": 24.8}, "energy_without_thermal_terms_by_ωB97M-V_kJ_per_mol": -55.1, "centre": "Si2", "centre's_charge": 2.0, "centre's_neighbours": [{"atoms": "Si2–O5", "group": "O(Si), which leaves", "length_ang": 1.615, "bond_order": 0.73, "charge": -1.02, "hydrogen_bonds_accepted": 0}, {"atoms": "Si2–O1", "group": "OH", "length_ang": 1.622, "bond_order": 0.76, "charge": -0.91, "hydrogen_bonds_accepted": 1, "angle_from_the_leaving_atom": 108}, {"atoms": "Si2–O3", "group": "OH", "length_ang": 1.606, "bond_order": 0.82, "charge": -0.94, "hydrogen_bonds_accepted": 0, "angle_from_the_leaving_atom": 113}, {"atoms": "Si2–F4", "group": "F", "length_ang": 1.615, "bond_order": 0.61, "charge": -0.59, "hydrogen_bonds_accepted": 0, "angle_from_the_leaving_atom": 106}]}, {"point": "saddle 1", "what": "Between the two ends of its descents, Si2–F7 forms.", "unstable_mode_per_cm": "160i", "that_mode_mostly_changes": ["Si2–F7"], "free_energy_at_25_C_kJ_per_mol": {"ωB97M-V": 33.4, "PBE0-D3(BJ)": 38.4, "r²SCAN-D4": 27.9, "LC-ωPBE-D3(BJ)": 39.0, "ωB97M-V in C-PCM": 45.6}, "energy_without_thermal_terms_by_ωB97M-V_kJ_per_mol": -41.1, "centre": "Si2", "centre's_charge": 1.96, "centre's_neighbours": [{"atoms": "Si2–O5", "group": "O(Si), which leaves", "length_ang": 1.633, "bond_order": 0.71, "charge": -1.02, "hydrogen_bonds_accepted": 0}, {"atoms": "Si2–O1", "group": "OH", "length_ang": 1.638, "bond_order": 0.74, "charge": -0.9, "hydrogen_bonds_accepted": 1, "angle_from_the_leaving_atom": 117}, {"atoms": "Si2–O3", "group": "OH", "length_ang": 1.642, "bond_order": 0.75, "charge": -0.91, "hydrogen_bonds_accepted": 0, "angle_from_the_leaving_atom": 119}, {"atoms": "Si2–F4", "group": "F", "length_ang": 1.647, "bond_order": 0.56, "charge": -0.62, "hydrogen_bonds_accepted": 0, "angle_from_the_leaving_atom": 97}, {"atoms": "Si2–F7", "group": "F", "length_ang": 2.201, "bond_order": 0.2, "charge": -0.62, "hydrogen_bonds_accepted": 2, "angle_from_the_leaving_atom": 83}]}, {"point": "intermediate 1", "what": "an adduct", "molecules": "Si₂H₅O₃F₂⁻ + H₃O⁺ + 5 H₂O", "free_energy_at_25_C_kJ_per_mol": {"ωB97M-V": 15.3, "PBE0-D3(BJ)": 19.1, "r²SCAN-D4": 7.8, "LC-ωPBE-D3(BJ)": 22.2, "ωB97M-V in C-PCM": 24.7}, "energy_without_thermal_terms_by_ωB97M-V_kJ_per_mol": -68.4, "centre": "Si2", "centre's_charge": 1.94, "centre's_neighbours": [{"atoms": "Si2–O5", "group": "O(Si), which leaves", "length_ang": 1.664, "bond_order": 0.68, "charge": -1.02, "hydrogen_bonds_accepted": 0}, {"atoms": "Si2–O1", "group": "OH", "length_ang": 1.686, "bond_order": 0.67, "charge": -0.89, "hydrogen_bonds_accepted": 1, "angle_from_the_leaving_atom": 120}, {"atoms": "Si2–O3", "group": "OH", "length_ang": 1.671, "bond_order": 0.69, "charge": -0.89, "hydrogen_bonds_accepted": 1, "angle_from_the_leaving_atom": 120}, {"atoms": "Si2–F4", "group": "F", "length_ang": 1.73, "bond_order": 0.47, "charge": -0.62, "hydrogen_bonds_accepted": 1, "angle_from_the_leaving_atom": 89}, {"atoms": "Si2–F7", "group": "F", "length_ang": 1.727, "bond_order": 0.48, "charge": -0.65, "hydrogen_bonds_accepted": 0, "angle_from_the_leaving_atom": 91}]}, {"point": "saddle 2", "what": "Between the two ends of its descents, H26 moves from O8 to O5.", "unstable_mode_per_cm": "273i", "that_mode_mostly_changes": ["O8–H26", "O5–H26"], "free_energy_at_25_C_kJ_per_mol": {"ωB97M-V": 33.9, "PBE0-D3(BJ)": 38.6, "r²SCAN-D4": 28.7, "LC-ωPBE-D3(BJ)": 40.5, "ωB97M-V in C-PCM": 40.2}, "energy_without_thermal_terms_by_ωB97M-V_kJ_per_mol": -39.5, "centre": "Si2", "centre's_charge": 1.96, "centre's_neighbours": [{"atoms": "Si2–O5", "group": "OH(Si), which leaves", "length_ang": 1.908, "bond_order": 0.4, "charge": -0.9, "hydrogen_bonds_accepted": 0}, {"atoms": "Si2–O1", "group": "OH", "length_ang": 1.645, "bond_order": 0.75, "charge": -0.92, "hydrogen_bonds_accepted": 0, "angle_from_the_leaving_atom": 91}, {"atoms": "Si2–O3", "group": "OH", "length_ang": 1.653, "bond_order": 0.72, "charge": -0.9, "hydrogen_bonds_accepted": 1, "angle_from_the_leaving_atom": 90}, {"atoms": "Si2–F4", "group": "F", "length_ang": 1.678, "bond_order": 0.53, "charge": -0.64, "hydrogen_bonds_accepted": 0, "angle_from_the_leaving_atom": 175}, {"atoms": "Si2–F7", "group": "F", "length_ang": 1.644, "bond_order": 0.57, "charge": -0.59, "hydrogen_bonds_accepted": 0, "angle_from_the_leaving_atom": 84}], "other_changing_bonds": [{"atoms": "O5–H26", "length_ang": 1.14, "bond_order": 0.48}, {"atoms": "O8–H26", "length_ang": 1.288, "bond_order": 0.35}]}, {"point": "intermediate 2", "what": "an adduct", "molecules": "Si₂H₆O₃F₂ + 6 H₂O", "free_energy_at_25_C_kJ_per_mol": {"ωB97M-V": 30.9, "PBE0-D3(BJ)": 35.2, "r²SCAN-D4": 26.8, "LC-ωPBE-D3(BJ)": 36.6, "ωB97M-V in C-PCM": 35.1}, "energy_without_thermal_terms_by_ωB97M-V_kJ_per_mol": -39.9, "centre": "Si2", "centre's_charge": 1.97, "centre's_neighbours": [{"atoms": "Si2–O5", "group": "OH(Si), which leaves", "length_ang": 1.934, "bond_order": 0.37, "charge": -0.88, "hydrogen_bonds_accepted": 0}, {"atoms": "Si2–O1", "group": "OH", "length_ang": 1.648, "bond_order": 0.73, "charge": -0.9, "hydrogen_bonds_accepted": 1, "angle_from_the_leaving_atom": 89}, {"atoms": "Si2–O3", "group": "OH", "length_ang": 1.652, "bond_order": 0.74, "charge": -0.91, "hydrogen_bonds_accepted": 0, "angle_from_the_leaving_atom": 89}, {"atoms": "Si2–F4", "group": "F", "length_ang": 1.669, "bond_order": 0.54, "charge": -0.64, "hydrogen_bonds_accepted": 0, "angle_from_the_leaving_atom": 177}, {"atoms": "Si2–F7", "group": "F", "length_ang": 1.637, "bond_order": 0.58, "charge": -0.59, "hydrogen_bonds_accepted": 0, "angle_from_the_leaving_atom": 85}]}, {"point": "saddle 3", "what": "Between the two ends of its descents, Si2–O5 breaks.", "unstable_mode_per_cm": "147i", "that_mode_mostly_changes": ["Si2–O5"], "free_energy_at_25_C_kJ_per_mol": {"ωB97M-V": 33.0, "PBE0-D3(BJ)": 39.8, "r²SCAN-D4": 32.4, "LC-ωPBE-D3(BJ)": 42.4, "ωB97M-V in C-PCM": 34.7}, "energy_without_thermal_terms_by_ωB97M-V_kJ_per_mol": -38.9, "centre": "Si2", "centre's_charge": 2.0, "centre's_neighbours": [{"atoms": "Si2–O5", "group": "OH(Si), which leaves", "length_ang": 2.207, "bond_order": 0.24, "charge": -0.88, "hydrogen_bonds_accepted": 0}, {"atoms": "Si2–O1", "group": "OH", "length_ang": 1.626, "bond_order": 0.76, "charge": -0.91, "hydrogen_bonds_accepted": 1, "angle_from_the_leaving_atom": 86}, {"atoms": "Si2–O3", "group": "OH", "length_ang": 1.634, "bond_order": 0.76, "charge": -0.91, "hydrogen_bonds_accepted": 0, "angle_from_the_leaving_atom": 84}, {"atoms": "Si2–F4", "group": "F", "length_ang": 1.639, "bond_order": 0.57, "charge": -0.62, "hydrogen_bonds_accepted": 0, "angle_from_the_leaving_atom": 176}, {"atoms": "Si2–F7", "group": "F", "length_ang": 1.618, "bond_order": 0.6, "charge": -0.58, "hydrogen_bonds_accepted": 0, "angle_from_the_leaving_atom": 81}]}, {"point": "the products' complex", "molecules": "SiH₂O₂F₂ + SiH₄O + 6 H₂O", "free_energy_at_25_C_kJ_per_mol": {"ωB97M-V": 17.9, "PBE0-D3(BJ)": 15.2, "r²SCAN-D4": 11.4, "LC-ωPBE-D3(BJ)": 25.4, "ωB97M-V in C-PCM": 19.1}, "energy_without_thermal_terms_by_ωB97M-V_kJ_per_mol": -56.3, "centre": "Si2", "centre's_charge": 2.05, "centre's_neighbours": [{"atoms": "Si2–O5", "group": "OH(Si), which leaves", "length_ang": 4.285, "bond_order": 0, "charge": -0.92, "hydrogen_bonds_accepted": 1}, {"atoms": "Si2–O1", "group": "OH", "length_ang": 1.599, "bond_order": 0.83, "charge": -0.93, "hydrogen_bonds_accepted": 0}, {"atoms": "Si2–O3", "group": "OH", "length_ang": 1.605, "bond_order": 0.81, "charge": -0.92, "hydrogen_bonds_accepted": 1}, {"atoms": "Si2–F4", "group": "F", "length_ang": 1.605, "bond_order": 0.63, "charge": -0.58, "hydrogen_bonds_accepted": 0}, {"atoms": "Si2–F7", "group": "F", "length_ang": 1.603, "bond_order": 0.63, "charge": -0.58, "hydrogen_bonds_accepted": 0}]}], "barrier": {"at_25_C_kJ_per_mol": {"ωB97M-V": 33.9, "PBE0-D3(BJ)": 39.8, "r²SCAN-D4": 32.4, "LC-ωPBE-D3(BJ)": 42.4, "ωB97M-V in C-PCM": 45.6}, "range_over_the_methods_kJ_per_mol": 13.2, "that_range_as_percent_of_ωB97M-V's_barrier": 39, "by_ωB97M-V_it_runs": "from the separate reactants to saddle 2", "its_parts_by_ωB97M-V_kJ_per_mol": {"energy_in_a_vacuum": -5.7, "the_continuum": -33.8, "zero_point_energy": 12.8, "thermal_enthalpy": -4.0, "minus_T_times_entropy": 64.7}, "the_same_rise_by_the_structures'_B3LYP-D4_kJ_per_mol": 43.8}, "rates": [{"celsius": 25, "barrier_by_ωB97M-V_kJ_per_mol": 33.9, "log10_of_the_rate_per_second_with_1_mol_per_L_of_etchant": {"ωB97M-V": 6.9, "PBE0-D3(BJ)": 5.8, "r²SCAN-D4": 7.1, "LC-ωPBE-D3(BJ)": 5.4, "ωB97M-V in C-PCM": 4.8}, "log10_of_the_dilute_rate_constant_from_the_separate_reactants_by_ωB97M-V_L_per_mol_s": 6.9}, {"celsius": 80, "barrier_by_ωB97M-V_kJ_per_mol": 45.5, "log10_of_the_rate_per_second_with_1_mol_per_L_of_etchant": {"ωB97M-V": 6.1, "PBE0-D3(BJ)": 5.4, "r²SCAN-D4": 6.5, "LC-ωPBE-D3(BJ)": 5.0, "ωB97M-V in C-PCM": 4.4}}], "another_path": {"mechanism": "associative: the centre takes a new group, and the bond breaks afterwards", "points": ["the reactants' complex", "saddle 1", "intermediate 1", {"point": "saddle 4", "what": "Between the two ends of its descents, Si2–O5 breaks and H26 moves from O8 to O5.", "unstable_mode_per_cm": "153i", "that_mode_mostly_changes": ["Si2–O5"], "free_energy_at_25_C_kJ_per_mol": {"ωB97M-V": 34.3, "PBE0-D3(BJ)": 42.5, "r²SCAN-D4": 35.6, "LC-ωPBE-D3(BJ)": 43.4, "ωB97M-V in C-PCM": 39.3}, "energy_without_thermal_terms_by_ωB97M-V_kJ_per_mol": -33.0, "centre": "Si2", "centre's_charge": 2.0, "centre's_neighbours": [{"atoms": "Si2–O5", "group": "OH(Si), which leaves", "length_ang": 2.222, "bond_order": 0.23, "charge": -0.88, "hydrogen_bonds_accepted": 0}, {"atoms": "Si2–O1", "group": "OH", "length_ang": 1.621, "bond_order": 0.78, "charge": -0.9, "hydrogen_bonds_accepted": 1, "angle_from_the_leaving_atom": 86}, {"atoms": "Si2–O3", "group": "OH", "length_ang": 1.642, "bond_order": 0.74, "charge": -0.88, "hydrogen_bonds_accepted": 1, "angle_from_the_leaving_atom": 82}, {"atoms": "Si2–F4", "group": "F", "length_ang": 1.635, "bond_order": 0.58, "charge": -0.61, "hydrogen_bonds_accepted": 0, "angle_from_the_leaving_atom": 177}, {"atoms": "Si2–F7", "group": "F", "length_ang": 1.615, "bond_order": 0.61, "charge": -0.58, "hydrogen_bonds_accepted": 0, "angle_from_the_leaving_atom": 81}], "other_changing_bonds": [{"atoms": "O5–H26", "length_ang": 1.032, "bond_order": 0.64}, {"atoms": "O8–H26", "length_ang": 1.516, "bond_order": 0.2}], "other_imaginary_modes_counted_as_real_per_cm": ["23i"]}, "the products' complex"], "barrier_at_25_C_kJ_per_mol": {"ωB97M-V": 34.3, "PBE0-D3(BJ)": 42.5, "r²SCAN-D4": 35.6, "LC-ωPBE-D3(BJ)": 43.4, "ωB97M-V in C-PCM": 45.6}}, "net_reaction": {"about": "That bond's reaction with the neutral reagent, between separate molecules in the continuum with no explicit water, each at 1 mol/L but for water, which is pure. Against eight measured equilibria, ωB97M-V's net reactions are 28 kJ/mol (109%) too favourable for the four in which HF replaces a borate's OH, and 6 (47%) off on average for the rest. Against the NBS tables (Wagman et al., J. Phys. Chem. Ref. Data 11, Suppl. 2, 1982), ωB97M-V in SMD hydrates a lone HF 14 kJ/mol (43%) too weakly, and a water 4 kJ/mol (16%) too strongly, which by itself makes the side with HF too high.", "smiles": "F + O[Si](O)(F)O[SiH3] >> O[SiH3] + O[Si](O)(F)F", "free_energy_at_25_C_kJ_per_mol": {"ωB97M-V": -25.3, "PBE0-D3(BJ)": -23.9, "r²SCAN-D4": -28.9, "LC-ωPBE-D3(BJ)": -22.0, "CCSD(T)": -24.2, "ωB97M-V in C-PCM": -21.9}, "energy_without_thermal_terms_by_ωB97M-V_kJ_per_mol": -19.7}, "starts_in_the_search": 9843, "series": ["Si–OSiH₃, with OH or F on the centre, in which what changes is the number of F groups on the centre", "Si(OH)₂F–OSiH₃ with each etchant"], "structures_ang": {"the separate cluster": ["O -0.941 -0.602 2.108", "Si -0.196 0.343 1.020", "O 1.367 0.497 1.417", "F -0.907 1.789 1.046", "O -0.298 -0.211 -0.478", "Si 0.208 -0.415 -2.037", "H -1.900 -0.738 2.070", "H 1.624 0.772 2.311", "H -0.472 0.583 -2.893", "H -0.159 -1.785 -2.459", "H 1.676 -0.231 -2.105"], "the reactants' complex": ["O 0.327 -0.909 1.165", "Si 1.558 -1.416 0.238", "O 1.169 -1.816 -1.267", "F 2.173 -2.762 0.884", "O 2.727 -0.305 0.318", "Si 3.721 0.654 1.220", "F -0.722 -0.787 -2.593", "O -2.195 -1.581 0.825", "O -1.326 1.412 -1.765", "O -2.504 1.152 0.512", "O 0.781 2.592 -0.836", "O -2.481 -2.513 -1.670", "O 0.006 1.763 1.643", "H -0.610 -1.245 1.044", "H 0.430 -1.370 -1.787", "H 5.059 0.023 1.298", "H 3.821 1.970 0.551", "H 3.164 0.818 2.583", "H -1.067 0.457 -2.130", "H -2.370 -1.992 -0.068", "H -2.621 -2.152 1.482", "H -1.854 1.285 -0.893", "H -0.464 1.878 -1.480", "H -1.768 1.493 1.066", "H -2.510 0.183 0.691", "H 0.644 2.355 0.115", "H 1.606 2.155 -1.097", "H -3.351 -2.341 -2.061", "H -1.864 -1.867 -2.103", "H 0.325 2.071 2.504", "H 0.193 0.795 1.610"], "saddle 1": ["O 0.072 -0.562 1.653", "Si 1.455 -1.193 1.044", "O 1.505 -2.770 0.588", "F 2.237 -1.392 2.479", "O 2.513 -0.149 0.368", "Si 3.159 0.212 -1.104", "F 0.451 -0.987 -0.904", "O -2.410 -1.201 0.743", "O -0.575 1.219 -1.400", "O -2.978 1.114 -0.509", "O 0.487 3.057 0.016", "O -1.553 -2.660 -1.360", "O 0.203 2.045 2.494", "H -0.807 -0.765 1.244", "H 1.127 -2.954 -0.284", "H 4.488 0.818 -0.850", "H 3.332 -1.012 -1.922", "H 2.323 1.191 -1.835", "H -1.553 1.190 -1.086", "H -2.251 -1.839 -0.002", "H -2.948 -1.669 1.399", "H -0.102 1.949 -0.845", "H -0.146 0.308 -1.186", "H -3.651 0.983 -1.195", "H -2.931 0.258 -0.011", "H 0.417 2.744 0.960", "H 1.433 3.194 -0.148", "H -1.990 -2.465 -2.202", "H -0.766 -2.063 -1.327", "H 0.091 1.091 2.265", "H -0.631 2.309 2.913"], "intermediate 1": ["O 1.938 -0.712 -0.867", "Si 1.068 -1.339 0.434", "O -0.550 -0.960 0.605", "F 1.549 0.049 1.348", "O 1.821 -2.317 1.551", "Si 2.030 -3.941 1.703", "F 0.611 -2.709 -0.513", "O -1.992 -1.114 -1.657", "O -1.470 1.529 1.510", "O -1.483 1.300 -2.332", "O 0.947 1.729 -1.709", "O 0.957 2.621 0.928", "O -2.942 2.465 -0.568", "H 1.937 -1.298 -1.638", "H -0.786 -0.105 1.028", "H 0.733 -4.656 1.800", "H 2.789 -4.163 2.959", "H 2.812 -4.500 0.573", "H -1.673 0.307 -2.133", "H -1.475 -1.159 -0.807", "H -1.608 -1.794 -2.232", "H -0.649 2.073 1.440", "H -1.771 1.620 2.427", "H -0.490 1.479 -2.080", "H -2.065 1.825 -1.669", "H 0.959 2.229 -0.862", "H 1.348 0.858 -1.468", "H 1.362 1.758 1.169", "H 1.482 3.304 1.372", "H -2.480 2.186 0.265", "H -2.905 3.434 -0.576"], "saddle 2": ["O 0.736 -2.211 0.105", "Si 1.634 -1.191 -0.823", "O 0.931 -0.056 -1.797", "F 1.705 -2.315 -2.068", "O 1.730 0.082 0.595", "Si 3.116 0.683 1.324", "F 3.273 -1.216 -0.691", "O -0.357 0.857 1.559", "O 0.676 2.600 -1.305", "O -2.846 -2.041 -0.073", "O -1.225 -1.597 2.045", "O -1.850 1.917 -0.418", "O -1.800 -0.318 -1.970", "H 0.320 -1.906 0.932", "H -2.490 -1.449 -0.778", "H 3.966 1.372 0.329", "H 2.639 1.656 2.334", "H 3.870 -0.401 1.991", "H 0.919 0.892 -1.511", "H -0.786 0.003 1.842", "H -0.957 1.262 0.878", "H 1.194 2.989 -0.584", "H -0.245 2.558 -0.963", "H -3.771 -1.772 0.038", "H -1.903 -1.802 1.348", "H 0.743 0.470 1.013", "H -1.571 -1.938 2.883", "H -2.017 1.161 -1.034", "H -2.696 2.370 -0.287", "H -0.814 -0.297 -2.032", "H -2.127 -0.363 -2.882"], "intermediate 2": ["O 0.853 -1.309 -0.998", "Si 1.906 -0.184 -1.581", "O 1.419 1.240 -2.262", "F 2.008 -0.918 -3.077", "O 1.900 0.690 0.144", "Si 3.148 0.815 1.262", "F 3.500 -0.415 -1.286", "O -0.264 1.664 0.776", "O 0.563 -1.788 1.622", "O -3.342 -1.254 0.432", "O -1.594 -0.214 2.201", "O -1.786 1.781 -1.452", "O -1.738 -0.952 -1.779", "H 0.750 -1.418 -0.013", "H -2.819 -1.179 -0.403", "H 2.553 1.465 2.452", "H 3.659 -0.526 1.611", "H 4.233 1.655 0.711", "H 1.313 1.992 -1.664", "H -0.759 1.030 1.356", "H -0.828 1.761 -0.040", "H 0.313 -2.716 1.740", "H -0.217 -1.269 1.933", "H -4.138 -0.722 0.280", "H -2.319 -0.571 1.619", "H 0.928 1.110 0.434", "H -1.983 -0.073 3.077", "H -1.842 0.818 -1.664", "H -2.697 2.052 -1.261", "H -0.797 -1.163 -1.556", "H -1.925 -1.403 -2.616"], "saddle 3": ["O 0.855 -1.280 -1.014", "Si 1.909 -0.262 -1.718", "O 1.474 1.200 -2.305", "F 1.980 -1.003 -3.178", "O 1.937 0.789 0.223", "Si 3.185 0.860 1.326", "F 3.466 -0.465 -1.329", "O -0.350 1.735 0.845", "O 0.583 -1.735 1.568", "O -3.396 -1.258 0.431", "O -1.625 -0.274 2.219", "O -1.789 1.777 -1.491", "O -1.770 -0.970 -1.768", "H 0.783 -1.377 -0.018", "H -2.865 -1.186 -0.400", "H 2.663 1.516 2.547", "H 3.662 -0.503 1.649", "H 4.299 1.656 0.762", "H 1.398 1.923 -1.666", "H -0.829 1.073 1.397", "H -0.880 1.797 0.010", "H 0.367 -2.674 1.677", "H -0.217 -1.249 1.887", "H -4.168 -0.690 0.287", "H -2.352 -0.619 1.633", "H 1.015 1.159 0.497", "H -1.995 -0.214 3.112", "H -1.853 0.811 -1.681", "H -2.703 2.068 -1.357", "H -0.830 -1.174 -1.546", "H -1.955 -1.430 -2.601"], "the products' complex": ["O 1.397 -1.621 0.320", "Si 1.433 -1.500 -1.274", "O 0.677 -0.260 -1.959", "F 0.821 -2.809 -1.971", "O 1.666 1.811 1.435", "Si 2.994 0.956 1.924", "F 2.983 -1.519 -1.682", "O -0.823 1.135 1.926", "O 0.821 2.165 -1.149", "O -2.637 -2.272 -0.325", "O -0.891 -1.611 1.596", "O -1.872 2.077 -0.483", "O -2.090 -0.191 -2.024", "H 0.532 -1.625 0.832", "H -2.487 -1.563 -0.998", "H 3.719 0.431 0.742", "H 3.905 1.873 2.656", "H 2.605 -0.159 2.820", "H 0.788 0.707 -1.632", "H -0.902 0.156 1.860", "H -1.272 1.480 1.120", "H 1.237 2.114 -0.255", "H -0.133 2.313 -0.955", "H -2.384 -3.097 -0.766", "H -1.572 -1.908 0.928", "H 0.736 1.512 1.686", "H -0.963 -2.216 2.350", "H -2.114 1.319 -1.068", "H -2.574 2.736 -0.585", "H -1.117 -0.260 -2.158", "H -2.482 -0.174 -2.911"], "saddle 4": ["O 0.644 -1.645 -0.294", "Si 1.987 -0.769 -0.527", "O 2.032 0.641 -1.367", "F 2.640 -1.683 -1.715", "O 1.193 0.553 1.072", "Si 1.684 0.666 2.661", "F 3.159 -0.969 0.566", "O -1.006 1.611 0.339", "O 0.638 1.106 -3.748", "O -1.467 -1.979 -2.057", "O -2.710 0.395 2.165", "O -1.651 0.797 -2.175", "O -1.002 -1.759 1.762", "H 0.069 -1.560 0.520", "H -0.651 -1.962 -1.509", "H 0.698 1.508 3.378", "H 1.736 -0.681 3.272", "H 3.025 1.290 2.719", "H 1.800 1.440 -0.869", "H -1.695 1.238 0.932", "H -1.243 1.306 -0.578", "H 1.235 0.950 -2.985", "H 0.872 1.989 -4.073", "H -1.192 -2.352 -2.908", "H -2.716 0.805 3.045", "H 0.294 0.979 0.795", "H -3.642 0.230 1.954", "H -1.669 -0.189 -2.162", "H -0.895 1.006 -2.770", "H -0.567 -1.961 2.604", "H -1.600 -1.000 1.954"]}, "run_times": ["search by a learned potential (OrbMol-v2) plus a model of solvation (31 atoms): 1,119 s on 32 vCPUs (AMD EPYC).", "convergence of saddles, with the descents to their ends, by B3LYP-D4 in C-PCM water, in PySCF, 4 runs (31 atoms): 811 to 1,111 s each on 16 vCPUs (AMD EPYC).", "relaxation of the lowest candidates by B3LYP-D4 in C-PCM water, in PySCF, 4 runs (31 atoms): 506 to 826 s each on 16 vCPUs (AMD EPYC, Intel Xeon).", "vibrations by B3LYP-D4 in C-PCM water, in PySCF, 8 runs (31 atoms): 689 to 969 s each on 32 vCPUs (AMD EPYC, Intel Xeon).", "def2-TZVPD single points in PySCF, in four functionals in SMD water, and in ωB97M-V also in C-PCM and a vacuum, 9 runs (31 atoms): 532 to 793 s each on 8 vCPUs (AMD EPYC, Intel Xeon).", "search by a learned potential (OrbMol-v2) plus a model of solvation, 2 runs (11 to 20 atoms): 97 to 680 s each on 16 vCPUs (AMD EPYC, Intel Xeon).", "relaxation of the lowest candidates by B3LYP-D4 in C-PCM water, in PySCF, 5 runs (2 to 20 atoms): 12 to 271 s each on 4 vCPUs (AMD EPYC, Intel Xeon).", "vibrations by B3LYP-D4 in C-PCM water, in PySCF, 4 runs (2 to 11 atoms): 7 to 245 s each on 4 vCPUs (AMD EPYC).", "vibrations by B3LYP-D4 in C-PCM water, in PySCF (20 atoms): 299 s on 16 vCPUs (Intel Xeon).", "search by a learned potential (OrbMol-v2) plus a model of solvation, 3 runs (2 to 7 atoms): 11 to 118 s each on 4 vCPUs (AMD EPYC).", "def2-TZVPD single points in PySCF, in four functionals in SMD water, and in ωB97M-V also in C-PCM and a vacuum, 5 runs (2 to 20 atoms): 11 to 288 s each on 4 vCPUs (AMD EPYC)."]}